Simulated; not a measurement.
{"formula": "SbAsO3", "space_group": "P2_1/c", "property": "Bader charges", "method": {"name": "r²SCAN+rVV10, with Bader's analysis of the density", "program": "our DFT code", "known_error": "In our tests on over 100 crystals, our DFT code's and VASP's mean charges of an element differed by 0.01 e in the median, and by about 0.3 e at most, in perchlorates, where our DFT code's match a calculation with all the electrons."}, "notes": ["A Bader charge is not an oxidation state: in a salt it's usually smaller, and in an alloy it also counts how the atoms share the space.", "Our own script averages the atoms' charges, and gives any maximum of the density on a bond between two like atoms of a non-metal or metalloid to those atoms.", "The values leave out spin–orbit coupling.", "The remaining notes are on the crystal's structure and ground state.", "The gap in r²SCAN+rVV10 is typically 20 to 30% too narrow, by our tests."], "values": {"mean_charges_e": {"Sb": 1.99, "As": 1.79, "O": -1.26}, "mean_basin_volumes_Å3": {"Sb": 20.1, "As": 15.9, "O": 14.5}}, "structure": {"cell": {"a": 4.553, "b": 13, "c": 6.735, "beta": 127.26}, "sites": [["Sb", "4e", 0.1846, 0.1444, 0.1772], ["As", "4e", 0.2801, 0.094, 0.7442], ["O", "4e", 0.0162, 0.5935, 0.6658], ["O", "4e", 0.1369, 0.2102, 0.5687], ["O", "4e", 0.3452, 0.6396, 0.4526]], "relaxed_in": "r²SCAN+rVV10", "starting_structure": "a measured one from the Crystallography Open Database"}, "ground_state": {"method": "r²SCAN+rVV10", "program": "our DFT code", "energy_above_hull_meV_per_atom": 0, "magnetic_order": "none"}, "run_times": {"this_property": ["Our DFT code, r²SCAN+rVV10 single point with Bader charges (20 atoms, 112 k-points): 13 s on 16 vCPUs (AMD EPYC)."]}}